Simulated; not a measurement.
{"material": "amorphous SiO₂/largely crystalline HfO₂ with an oxide layer of 75% Mo and 25% In", "family": "dipole layers between amorphous silica and largely crystalline hafnia", "design": {"dopant": "Mo", "codopant": "In", "share": 25}, "added_cations_1e14_per_cm2": {"In": 1.81, "Mo": 5.44}, "method": "Learned potentials made this structure. NEP89 quenched the two films, and PET-MAD relaxed them, and then, with every mass set to 25 u, melted the middle of the stack at 5000 K, held it at 3200 K for 4.5 ps, cooled it to 1400 K in 9 ps and then to 100 K, and relaxed it. r²SCAN at 500 eV (PAW, Γ point, dipole correction) then relaxed it for up to 12 steps, towards 0.12 eV/Å. Atoms tagged 0 stayed where the potentials put them, and those tagged 2 moved as one body. The undoped stacks' and crystalline oxides' values were calculated beforehand in the DFT code, with the same PAW files. A threshold shift is the vacuum step of a blank, which is the same stack with a layer of HfO₂, less this stack's.", "check_against_measurements": "This method missed its check: for six elements, differences between mean shifts were 0.32 V off, where 0.25 was allowed and predicting no change gives 0.44. That supports a large change's direction, and not its size. The other quantities are unchecked. No measured shift was compared for In. No measured shift was compared for Mo.", "limits": "There is no silicon channel, gate metal or fixed charge, and the layer was put at the interface by hand. The potentials have no explicit long-range electrostatics. PET-MAD's energies favour large dipoles more than r²SCAN's do, so it probably exaggerates differences between layers. The slab's free faces can set its gap. The melt's height is fixed by an assumed volume for each oxide, which the added thickness mostly repeats.", "note": "This is one small glass. Its step scatters from glass to glass by 0.6 to 1.2 V, depending on the layer, so only the mean of many is a prediction. A state's shares are as the DFT code divides it among the atoms, and another division would give other shares.", "zero_of_the_shifts": "The blank only adds HfO₂ to HfO₂, which should shift nothing, yet its vacuum step lies 0.26 ± 0.05 V from that of the stack with no layer, for an unknown cause. So the zero of these shifts is unsure by about that much, and those from the blank were mostly more negative than the measured ones.", "threshold_shift_of_all_cells_V": {"mean": -0.289, "standard_error": 0.073, "cells": 125, "mean_from_the_stack_with_no_layer": -0.028}, "r2SCAN": {"vacuum_step_hafnia_less_silica_eV": -1.19, "slab_gap_eV": 2.152, "highest_filled_state_shares": {"O": 0.95, "Si": 0.0, "Hf": 0.05, "Mo": 0.0, "In": 0.0}, "lowest_empty_state_shares": {"O": 0.37, "Si": 0.03, "Hf": 0.0, "Mo": 0.6, "In": 0.0}, "threshold_shift_V": -0.076, "largest_force_left_eV_per_angstrom": 0.471, "dopants": {"In": {"effective_coordination_number": 4.66, "oxygen_bond_angstrom": 2.13, "share_of_its_oxygens_on_Si": 0.56, "share_of_its_oxygens_on_Hf": 0.22}, "Mo": {"effective_coordination_number": 4.06, "oxygen_bond_angstrom": 1.792, "share_of_its_oxygens_on_Si": 0.19, "share_of_its_oxygens_on_Hf": 0.52}}, "Si_O_Si_bridges": 42, "oxygens_on_one_Si": 12, "O_O_bonds": 0}, "structure_from_the_learned_potentials": {"cell_angstrom": [10.5, 10.5, 30.0], "elements": "O O Si O O O O O O Si Si O Si Si Si O O O Si O O O Si O O O Si Si O O Si O O O Si O Si O O Si O O O O O Si O Si O Si Si O O Si Si Si O O O O O Si O O O O Si Si O O O O Hf O O Hf Hf O O Hf O O O Hf O O O O O O O O O Hf O O O Hf Hf O O Hf O Hf O O Hf O Hf O Hf O O O Hf O Hf Hf O O O O O Hf Hf O Hf Hf Hf Hf O O O O O O Hf O O O O Hf O O Mo O O O Mo Mo O O O O O O O O O In O O O Mo O O O O In Mo O O Mo", "tags": "01111011100000101111101111100001011011100010001001100011011011101101010121122121111122211211222211222111122221212111122222112112111111221122222211111111111111111111111111111", "positions_angstrom": [[4.499, 5.243, 7.908], [1.899, 2.32, 9.552], [8.726, 4.133, 14.132], [7.826, 5.247, 13.352], [2.367, 7.037, 9.678], [5.368, 9.921, 7.738], [5.007, 3.556, 15.133], [0.717, 10.412, 10.09], [0.721, 8.127, 11.389], [0.792, 3.009, 8.559], [7.914, 2.068, 6.285], [8.447, 5.785, 8.418], [2.76, 0.124, 5.544], [0.438, 2.083, 5.774], [8.945, 6.696, 9.728], [2.792, 8.955, 5.131], [1.748, 5.743, 11.914], [9.303, 8.346, 9.604], [1.182, 6.707, 10.739], [7.968, 6.583, 11.048], [2.955, 0.832, 11.458], [0.823, 3.657, 5.39], [3.797, 7.712, 10.146], [6.032, 1.271, 9.694], [6.402, 7.564, 13.135], [7.717, 2.67, 10.998], [3.674, 3.764, 14.274], [3.788, 9.513, 7.932], [1.086, 4.467, 7.84], [6.609, 2.054, 5.28], [2.963, 7.455, 5.962], [5.136, 6.888, 9.638], [4.731, 3.863, 5.654], [5.106, 2.494, 11.702], [4.909, 5.263, 9.464], [4.02, 1.155, 5.126], [3.38, 5.728, 11.953], [2.969, 9.269, 14.44], [3.807, 7.327, 11.756], [8.201, 5.135, 6.961], [9.337, 1.757, 5.531], [6.716, 5.608, 6.392], [0.517, 1.909, 11.724], [8.079, 3.522, 6.989], [2.84, 0.066, 7.164], [6.01, 0.874, 8.154], [6.02, 4.08, 9.702], [5.057, 2.26, 5.812], [9.622, 5.495, 6.191], [1.59, 1.186, 10.692], [6.157, 2.671, 10.519], [3.342, 8.028, 7.439], [1.396, 0.926, 5.084], [5.08, 5.308, 6.379], [4.131, 1.408, 12.472], [7.728, 6.749, 12.698], [7.493, 1.018, 7.475], [2.354, 4.204, 15.058], [0.054, 9.539, 14.262], [1.676, 6.366, 5.978], [3.815, 4.906, 10.602], [9.205, 9.222, 13.376], [9.968, 3.042, 9.526], [4.261, 6.503, 5.581], [3.743, 9.243, 9.575], [1.299, 7.123, 15.039], [0.707, 5.04, 6.328], [10.255, 9.207, 10.659], [0.707, 1.94, 7.356], [3.981, 4.996, 13.222], [5.08, 1.998, 7.425], [7.937, 10.01, 14.081], [8.976, 4.787, 23.377], [5.444, 10.256, 21.312], [3.355, 2.86, 19.987], [3.724, 2.2, 24.482], [7.224, 2.201, 24.484], [6.824, 1.425, 16.468], [5.473, 6.149, 24.857], [3.641, 6.89, 20.916], [0.061, 5.333, 19.504], [5.485, 7.566, 20.887], [8.986, 10.313, 21.263], [1.028, 5.32, 15.93], [0.22, 8.923, 23.101], [8.977, 3.344, 24.906], [3.724, 8.922, 23.098], [0.294, 0.349, 18.858], [4.987, 2.192, 17.757], [3.728, 6.201, 22.899], [1.972, 5.121, 17.671], [7.127, 5.548, 16.284], [7.218, 8.921, 23.099], [8.968, 10.035, 23.384], [7.222, 6.202, 22.899], [8.969, 0.901, 24.857], [1.958, 0.164, 20.905], [0.127, 6.871, 20.796], [5.472, 10.039, 23.387], [7.228, 3.672, 23.091], [1.973, 3.342, 24.9], [10.481, 1.109, 20.78], [3.256, 7.754, 18.857], [1.796, 9.15, 19.198], [1.961, 8.016, 21.037], [0.224, 6.203, 22.897], [5.476, 4.789, 23.376], [5.473, 0.904, 24.863], [0.221, 7.446, 24.487], [8.67, 2.147, 20.389], [3.722, 7.447, 24.487], [7.966, 6.112, 19.016], [8.968, 8.59, 24.911], [5.755, 4.912, 21.178], [5.222, 3.828, 19.577], [9.764, 3.254, 17.629], [7.214, 6.584, 20.893], [0.222, 2.199, 24.481], [1.972, 6.147, 24.853], [3.726, 3.671, 23.089], [1.972, 0.9, 24.854], [0.22, 0.952, 22.898], [0.226, 8.124, 19.205], [7.19, 0.725, 20.758], [7.219, 7.446, 24.488], [7.896, 3.367, 15.306], [8.95, 4.008, 19.521], [1.972, 10.034, 23.382], [6.301, 3.527, 16.593], [1.892, 4.33, 19.487], [3.704, 6.893, 16.158], [8.716, 4.912, 21.282], [1.834, 2.178, 17.234], [0.534, 2.799, 19.813], [3.73, 0.952, 22.9], [1.972, 8.59, 24.91], [3.925, 1.022, 20.694], [5.775, 7.283, 17.9], [7.22, 0.952, 22.9], [0.224, 3.672, 23.087], [5.469, 8.593, 24.916], [1.976, 4.786, 23.376], [8.972, 6.149, 24.855], [5.475, 3.346, 24.902], [9.502, 2.932, 11.37], [1.973, 5.311, 21.267], [10.426, 6.069, 9.964], [5.044, 0.242, 13.059], [1.525, 8.861, 15.228], [8.112, 6.682, 17.218], [8.964, 2.669, 13.292], [5.715, 2.124, 20.59], [9.786, 6.233, 16.876], [3.792, 5.435, 19.54], [1.665, 9.298, 16.938], [10.104, 4.641, 14.715], [6.791, 0.038, 18.8], [9.354, 9.846, 11.869], [3.347, 2.345, 13.532], [8.304, 1.324, 15.007], [9.824, 4.502, 11.786], [10.048, 0.998, 16.122], [7.095, 3.657, 18.647], [5.506, 0.448, 17.62], [8.858, 7.612, 21.211], [4.044, 0.065, 18.843], [7.96, 8.291, 16.663], [4.942, 4.741, 17.622], [5.812, 9.244, 14.152], [4.25, 6.506, 17.727], [5.271, 9.861, 16.208], [8.986, 7.632, 13.296], [0.237, 1.752, 17.581]]}, "structure_after_r2SCAN": {"cell_angstrom": [10.5, 10.5, 30.0], "elements": "O O Si O O O O O O Si Si O Si Si Si O O O Si O O O Si O O O Si Si O O Si O O O Si O Si O O Si O O O O O Si O Si O Si Si O O Si Si Si O O O O O Si O O O O Si Si O O O O Hf O O Hf Hf O O Hf O O O Hf O O O O O O O O O Hf O O O Hf Hf O O Hf O Hf O O Hf O Hf O Hf O O O Hf O Hf Hf O O O O O Hf Hf O Hf Hf Hf Hf O O O O O O Hf O O O O Hf O O Mo O O O Mo Mo O O O O O O O O O In O O O Mo O O O O In Mo O O Mo", "tags": "01111011100000101111101111100001011011100010001001100011011011101101010121122121111122211211222211222111122221212111122222112112111111221122222211111111111111111111111111111", "positions_angstrom": [[4.499, 5.243, 7.908], [1.912, 2.359, 9.551], [8.512, 4.239, 14.077], [7.782, 5.401, 13.218], [2.311, 7.13, 9.674], [5.368, 9.921, 7.738], [4.656, 3.577, 15.101], [0.704, 10.469, 9.974], [0.596, 8.246, 11.326], [0.792, 3.009, 8.559], [7.914, 2.068, 6.285], [8.447, 5.785, 8.418], [2.76, 0.124, 5.544], [0.438, 2.083, 5.774], [8.928, 6.764, 9.652], [2.792, 8.955, 5.131], [1.666, 5.876, 11.917], [9.297, 8.393, 9.426], [1.113, 6.824, 10.725], [7.914, 6.693, 10.931], [2.916, 0.802, 11.42], [0.823, 3.657, 5.39], [3.766, 7.751, 10.139], [6.011, 1.275, 9.692], [6.266, 7.628, 12.974], [7.695, 2.699, 10.976], [3.398, 3.822, 14.16], [3.788, 9.513, 7.932], [1.086, 4.467, 7.84], [6.609, 2.054, 5.28], [2.963, 7.455, 5.962], [5.086, 6.895, 9.642], [4.731, 3.863, 5.654], [5.096, 2.44, 11.749], [4.849, 5.269, 9.476], [4.02, 1.155, 5.126], [3.295, 5.803, 11.923], [2.559, 9.606, 14.318], [3.753, 7.385, 11.741], [8.201, 5.135, 6.961], [9.337, 1.757, 5.531], [6.716, 5.608, 6.392], [0.474, 1.914, 11.692], [8.079, 3.522, 6.989], [2.84, 0.066, 7.164], [6.01, 0.874, 8.154], [5.936, 4.078, 9.755], [5.057, 2.26, 5.812], [9.622, 5.495, 6.191], [1.562, 1.208, 10.664], [6.125, 2.658, 10.548], [3.342, 8.028, 7.439], [1.396, 0.926, 5.084], [5.08, 5.308, 6.379], [4.036, 1.399, 12.488], [7.628, 6.892, 12.559], [7.493, 1.018, 7.475], [2.034, 4.322, 14.839], [-0.262, 9.957, 14.005], [1.676, 6.366, 5.978], [3.705, 4.957, 10.578], [8.961, 9.474, 13.103], [9.959, 3.042, 9.506], [4.261, 6.503, 5.581], [3.739, 9.277, 9.566], [0.775, 7.471, 14.617], [0.707, 5.04, 6.328], [10.181, 9.3, 10.493], [0.707, 1.94, 7.356], [3.875, 5.052, 13.185], [5.08, 1.998, 7.425], [7.675, 10.246, 13.757], [8.34, 5.037, 23.155], [4.814, 10.482, 21.102], [2.741, 3.054, 19.774], [3.088, 2.45, 24.26], [6.588, 2.451, 24.262], [6.5, 1.557, 16.413], [4.837, 6.4, 24.636], [3.068, 7.04, 20.664], [-0.559, 5.508, 19.224], [4.88, 7.796, 20.592], [8.368, 10.508, 21.049], [0.858, 5.664, 15.608], [-0.416, 9.174, 22.879], [8.341, 3.595, 24.684], [3.088, 9.173, 22.876], [-0.259, 0.574, 18.633], [4.592, 2.399, 17.646], [3.092, 6.451, 22.677], [1.415, 5.459, 17.467], [6.801, 5.609, 16.157], [6.582, 9.172, 22.878], [8.333, 10.286, 23.162], [6.586, 6.453, 22.677], [8.334, 1.151, 24.635], [1.349, 0.34, 20.712], [-0.479, 7.049, 20.542], [4.836, 10.289, 23.165], [6.592, 3.923, 22.869], [1.337, 3.592, 24.678], [9.87, 1.269, 20.583], [2.661, 7.89, 18.607], [1.226, 9.3, 18.968], [1.38, 8.168, 20.798], [-0.412, 6.454, 22.676], [4.841, 5.039, 23.154], [4.837, 1.154, 24.641], [-0.415, 7.696, 24.265], [8.057, 2.34, 20.287], [3.086, 7.697, 24.265], [7.363, 6.703, 18.653], [8.332, 8.841, 24.69], [5.06, 5.185, 20.971], [4.615, 4.035, 19.381], [8.92, 3.238, 17.498], [6.631, 6.85, 20.632], [-0.414, 2.45, 24.259], [1.336, 6.397, 24.632], [3.09, 3.921, 22.867], [1.336, 1.151, 24.632], [-0.416, 1.202, 22.676], [-0.377, 8.33, 18.982], [6.568, 0.926, 20.572], [6.583, 7.697, 24.266], [7.454, 3.472, 15.051], [8.403, 4.13, 19.402], [1.336, 10.284, 23.16], [5.969, 3.643, 16.498], [1.279, 4.488, 19.214], [2.87, 6.821, 15.846], [8.075, 5.197, 21.035], [1.221, 2.753, 17.328], [-0.135, 3.012, 19.675], [3.094, 1.202, 22.678], [1.336, 8.84, 24.688], [3.303, 1.237, 20.49], [5.019, 7.49, 17.403], [6.584, 1.203, 22.679], [-0.412, 3.922, 22.865], [4.833, 8.844, 24.694], [1.34, 5.036, 23.154], [8.337, 6.399, 24.634], [4.839, 3.597, 24.68], [9.484, 2.983, 11.359], [1.342, 5.47, 21.015], [10.396, 6.142, 9.935], [4.882, 0.256, 13.2], [1.097, 9.158, 15.009], [7.604, 7.009, 16.842], [8.908, 2.804, 13.268], [5.104, 2.339, 20.397], [9.295, 6.778, 16.518], [3.167, 5.594, 19.265], [1.155, 9.479, 16.766], [9.786, 4.742, 14.871], [6.257, 0.113, 18.679], [9.165, 9.995, 11.573], [3.139, 2.413, 13.39], [7.921, 1.453, 14.869], [9.835, 4.566, 11.717], [9.776, 1.265, 15.885], [6.547, 4.026, 18.582], [4.995, 0.618, 17.504], [8.27, 7.838, 21.004], [3.48, 0.275, 18.646], [7.081, 8.439, 15.906], [4.415, 4.907, 17.399], [5.778, 9.216, 14.212], [3.566, 6.593, 17.437], [4.776, 10.096, 16.102], [8.825, 7.872, 13.129], [-0.309, 2.008, 17.426]]}, "run_times": ["melt and quench of 2 cells with the learned potential PET-MAD, 64 runs (173 atoms): 3,303 to 6,552 s each on 4 vCPUs (AMD EPYC).", "r²SCAN relaxation, 128 runs (173 atoms): 122 to 1,024 s each on 16 vCPUs (AMD EPYC, Intel Xeon).", "HSE06 single point, 3 runs (173 atoms): 577 to 1,211 s each on 16 vCPUs (AMD EPYC, Intel Xeon)."]}